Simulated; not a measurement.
{"formula": "YSbSe3", "space_group": "P2_1/m", "property": "point defect", "of": {"defect": "interstitial Se"}, "method": {"name": "HSE06 supercell at one k-point, with the atoms held where r²SCAN+rVV10 left them after a search in PBEsol, and corrected for its size", "program": "VASP 6.6.1, with our DFT code for the band gap and the permittivities, and pydefect 0.10.1 for the correction"}, "notes": ["Charges from 0 to −2 were calculated, in a supercell of 50 atoms whose images lie 10.9 Å apart. There, at one mean-value k-point, away from Γ, VASP relaxed nine defect structures with PBEsol, and then, with r²SCAN+rVV10, the best at each charge that the defect held. A relaxation stops, often at its first step in the second functional, once it is predicted to gain under 4 meV more in the first or 8 meV in the second, and that gain is counted. One that runs out of steps may have up to 50 meV left. The size correction (after Kumagai and Oba) uses a static permittivity of 8 to 28 by axis.", "Only its likeliest places were calculated, so a lower one may have been missed. Only the nearest neighbours are listed, so longer bonds may be left out.", "The remaining notes are on the crystal's structure and ground state.", "Without spin–orbit coupling, a narrow gap in r²SCAN+rVV10 of a compound of Sb, Te, Hg or Tl can be too wide as well as too narrow."], "structure": {"cell": {"a": 7.237, "b": 4.044, "c": 9.69, "beta": 90.37}, "sites": [["Y", "2e", 0.0745, 0.25, 0.1839], ["Sb", "2e", 0.4128, 0.25, 0.7979], ["Se", "2e", 0.1, 0.25, 0.6569], ["Se", "2e", 0.4211, 0.25, 0.3424], ["Se", "2e", 0.7718, 0.25, 0.9921]], "relaxed_in": "r²SCAN+rVV10", "starting_structure": "a calculated one from the Alexandria database"}, "values": {"host_band_gap_eV": 1.33, "stable_charges": [0, -2], "further_charges_may_be_stable": true, "transition_levels": [{"charges": "0/-2", "above_valence_band_eV": 0.81, "below_conduction_band_eV": 0.53}]}, "ground_state": {"method": "r²SCAN+rVV10", "program": "our DFT code", "energy_above_hull_meV_per_atom": 30, "magnetic_order": "none"}, "notes_on_the_results": {"notes": ["VASP then ran HSE06 on three of the defect's structures and on the perfect cell, with the atoms held. Those are the states that were stable in r²SCAN or might become so, and the hybrid hasn't tested any other charge. The valence-band top is the perfect cell's highest level, moved by r²SCAN's step from its k-point to the true top, and the gap of 1.3 eV is HSE06's by our DFT code. These values leave out spin–orbit coupling, which narrows the ground state's gap by 0.05 eV.", "As the Fermi level rises through the gap, the defect's charge goes from 0 to −2. (0/−2) lies 0.81 eV above the valence-band top and 0.53 eV below the conduction-band bottom. It takes more than one electron at once (negative U), and there the charge −1 lies 0.38 eV higher. No positive state was found to be stable in the gap.", "Counting from the valence-band top, the study from r²SCAN+rVV10's energies, in the same gap, has (0/−2) at 0.75 eV.", "At a charge of −2, it has 1 Sb at 2.61 Å, 2 Y at 2.86 Å and 3 Se at 2.91 to 2.98 Å. At a charge of 0, it has 1 Se at 2.36 Å and 2 Y at 2.75 to 2.84 Å, and one Se atom has moved 1.1 Å away from it.", "No run was made at a positive charge, since the search stops where PBEsol shows no level of the defect's own for more holes, so such a state isn't ruled out."], "on_the_method": {"known_error": "This sort of defect wasn't checked systematically, but donors' levels deeper than 0.1 eV were 0.3 eV from measured ones on average, and anion vacancies' 0.5 eV."}}, "run_times": {"this_property": ["Our DFT code, r²SCAN single point, 2 runs (10 atoms): 13 s (36 k-points) and 20 s (140 k-points) on 4 vCPUs (AMD EPYC).", "Our DFT code, r²SCAN single point with band energies (10 atoms, 36 k-points, bands at 86 k-points): 12 s on 16 vCPUs (AMD EPYC).", "Our DFT code, r²SCAN single point with band energies, 2 runs (10 atoms, 36 k-points): 12 s (bands at 22 k-points) and 22 s (bands at 29 k-points) on 4 vCPUs (AMD EPYC).", "Our DFT code, HSE06 single point with band energies (10 atoms, 72 k-points, bands at 3 k-points): 4.0 min on 16 vCPUs (Intel Xeon).", "Our DFT code, r²SCAN single point with band energies (10 atoms, 72 k-points, bands at 4 k-points): 11 s on 4 vCPUs (Intel Xeon 6975P-C).", "Our DFT code, r²SCAN DFPT Γ-point phonons, permittivity and Born charges with their ground state (10 atoms, 96 k-points, further k-points of its own for the field's response): 68 s on 16 vCPUs (AMD EPYC).", "pydefect, finite-size charge corrections, 8 runs: 2 to 3 s each on 4 vCPUs, summing to 18 s.", "Its runs, timed or not, include those on the perfect crystal, and the semilocal search for the defect's structures."]}}